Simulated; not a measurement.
{"subject": "Segregation of Nb in place of Rh to the Σ3 (111)[1-10] symmetric tilt boundary of RhAl (CsCl type)", "series": ["Guests in place of Rh at the Σ3 (111)[1-10] symmetric tilt boundary of RhAl (CsCl type), in which the guest changes", "Nb in place of Rh at the grain boundaries of RhAl (CsCl type), in which the boundary changes"], "method": "Plane-wave PAW r²SCAN, at a cutoff of 450 eV, with no spin–orbit coupling, zero-point energy or entropy. The periodic cell has 112 sites and one guest for every 0.61 nm² of the boundary, 8.4 Å from its images. Its size is fixed, and its second boundary, whose atoms are held, is 12.4 Å away. The learned potential PET-MAD proposed forms at the boundary from 24 starts. r²SCAN relaxed 2 of those forms, mostly the likeliest to be lowest. The perfect crystal, in a cell of 128 sites, was searched likewise. Throughout, the perfect crystal included, the guest replaces one Rh atom. It may prefer another sort of site, which isn't compared here. A guest beside a vacancy wasn't tried, and a large one may lie lower there. Relaxations ran to 0.015 eV/Å, looser than the program's default, on 6 k-points with a Gaussian smearing of 0.25 eV. Each energy is a single point on 39 k-points, at a smearing of 0.15 eV, with a search for lower electronic states, extrapolated to no smearing. In those the program solves a few k-points and interpolates to the rest, which isn't its default, and the search's trials take a coarser mesh. The other cells' meshes are about as dense. The other methods are such single points on r²SCAN's lowest structures, scaled to their own volume of RhAl: PBEsol (360 eV, lengths × 0.9977) and RPBE (360 eV, lengths × 1.0142). Neighbours are an element's atoms up to 1.25 times as far as its nearest. A Bader charge is left out where the program warned that the basins are ill-defined. A segregation energy is a form's energy less that of the guest's lowest form in the perfect crystal, so a negative one means that the boundary binds it. Whether the guest would dissolve or precipitate isn't tested.", "known_errors": "In our tests on 6 cases in conducting compounds, twice the area moved the lowest segregation energy by 0.03 eV on average (3% of the mean size, and at most 0.05 eV), and the change in the work of separation by 0.02 eV on average (2% of the mean size, and at most 0.03 eV). Harder searches on other potentials found a form over 0.05 eV lower, in the bulk or at the boundary, in 1 of 20 random cases, and on the faces in 1 of 20. The wider cells were of NiAl, RuAl and TiN, the searches were in those, ZrN and TaN, and neither had a silicide or an antisite.", "lab_check": "Too few measurements could be compared to pass or fail our segregation energies in conducting compounds. Against the only one, a loosely measured free energy in NiAl, r²SCAN bound the guest too strongly, by 438% of the measured size.", "clean_boundary": {"method": "r²SCAN", "crystal": "CsCl type", "sigma": 3, "disorientation_deg": 60.0, "energy_J_m2": 1.667, "excess_volume_A": 0.4, "work_of_separation_J_m2": 3.26, "roomiest_hole_radius_A": 2.08, "roomiest_hole_radius_in_the_bulk_A": 1.67, "repeat_in_coincidence_cells": 1, "found_by": "A search of 989 trials on interatomic potentials, ranked by the learned PET-MAD, varied the grains' slide, the boundary's number of atoms and its repeat, at the crystal's composition. r²SCAN relaxed the lowest candidates, and this is the lowest of those that ended soundly, or the simplest that ties with it."}, "in_the_perfect_crystal": [{"form": "in place of Rh", "r²SCAN": {"site_without_the_guest": {"neighbours": "8 Al at a mean 2.58 Å and 6 Rh at a mean 2.98 Å", "Voronoi_volume_A3": 13.2}, "guest_to_neighbours_A": {"Al": [2.65, 2.65, 2.65, 2.65, 2.65, 2.65, 2.65, 2.65], "Rh": [3.0, 3.0, 3.0, 3.0, 3.0, 3.0]}, "guest_Voronoi_volume_A3": 14.1, "largest_move_of_the_host_A": 0.07, "guest_Bader_charge_e": -0.4, "guest_Hirshfeld_moment_muB": 1.25}, "PBEsol": {"guest_Hirshfeld_moment_muB": 0.0}, "RPBE": {"guest_Hirshfeld_moment_muB": 0.68}}], "at_the_boundary": [{"form": "in place of Rh, on the plane (the roomiest site)", "such_places_per_nm2": 6.51, "r²SCAN": {"site_without_the_guest": {"neighbours": "8 Al at a mean 2.72 Å and 6 Rh at a mean 3.11 Å", "Voronoi_volume_A3": 16.2}, "guest_to_neighbours_A": {"Al": [2.76, 2.76, 2.76, 2.76, 2.77, 2.77, 2.8, 2.8], "Rh": [3.12, 3.12, 3.12, 3.12, 3.13, 3.13]}, "guest_Voronoi_volume_A3": 17.0, "largest_move_of_the_host_A": 0.09, "guest_Hirshfeld_moment_muB": 0.43, "segregation_energy_eV": -1.62}, "PBEsol": {"guest_Hirshfeld_moment_muB": 0.0}, "RPBE": {"guest_Hirshfeld_moment_muB": 0.0}}, {"form": "in place of Rh, 1.9 Å from the plane (the tightest site)", "such_places_per_nm2": 13.02, "r²SCAN": {"site_without_the_guest": {"neighbours": "7 Al at a mean 2.54 Å and 6 Rh at a mean 3.05 Å", "Voronoi_volume_A3": 14.4}, "guest_off_that_site_A": 0.54, "guest_to_neighbours_A": {"Al": [2.65, 2.65, 2.65, 2.77, 2.77, 2.77, 3.03], "Rh": [2.84, 2.85, 2.85, 3.26, 3.31, 3.31, 3.31]}, "guest_Voronoi_volume_A3": 16.0, "largest_move_of_the_host_A": 0.22, "guest_Hirshfeld_moment_muB": 1.06, "segregation_energy_eV": -0.68}}], "lowest_form": {"segregation_energy_eV": {"r²SCAN": -1.62, "PBEsol": -1.62, "RPBE": -1.48}, "agreement": "The methods agree on the sign. In r²SCAN, PBEsol and RPBE the boundary binds the guest. They span 0.14 eV, or 9% of the largest."}, "cohesion": {"method": "The cell is parted at a weak cut, though not the weakest, by 13 Å of vacuum, with a dipole correction, and relaxed. The change in the work of separation is the guest's energy on the faces less that in its lowest form at the boundary (Rice and Wang's measure), so a positive one strengthens it and a negative one embrittles it. This is ideal brittle parting, with no plasticity, and it matters only as far as the guest gathers there. r²SCAN relaxed 2 of the potential's forms on the faces.", "lab_check": "Too few measurements could be compared to pass or fail our changes to cohesion in conducting compounds. r²SCAN had the right sign for 0 of 2 guests that mechanical tests find to strengthen NiAl's boundaries, or for 2 of 2 with the guest left where the cut finds it. No other compound was checked.", "doubts": ["Some of these results are doubtful; see the notes after them."], "with_the_guest_in_its_lowest_form_on_or_just_under_either_face": {"form": "in place of Rh, 1.2 Å beneath the outermost plane of a face that ends in Rh", "r²SCAN": {"site_without_the_guest": {"neighbours": "7 Al at a mean 2.57 Å and 6 Rh at a mean 2.94 Å", "Voronoi_volume_A3": 14.5}, "guest_off_that_site_A": 0.43, "guest_to_neighbours_A": {"Rh": [2.5, 2.5, 2.5], "Al": [2.72, 2.72, 2.72, 2.82, 2.82, 2.82, 2.92]}, "guest_Voronoi_volume_A3": 15.6, "largest_move_of_the_host_A": 0.24, "guest_Bader_charge_e": 1.04, "guest_Hirshfeld_moment_muB": 0.0, "change_in_work_function_eV": -0.09, "segregation_energy_eV": -1.77}, "PBEsol": {"guest_Hirshfeld_moment_muB": 0.0}, "RPBE": {"guest_Hirshfeld_moment_muB": 0.0}, "change_in_work_of_separation_eV_per_guest": {"r²SCAN": -0.16, "PBEsol": -0.2, "RPBE": -0.12}, "at_this_coverage": {"r²SCAN": {"J_m2": -0.04, "percent_of_the_clean_work": -1.3}}, "agreement": "The methods agree on the sign. In r²SCAN, PBEsol and RPBE it lowers the work of this parting, which may not be the easiest. They span 0.08 eV, or 40% of the largest."}, "with_the_guest_left_where_that_cut_finds_it": {"form": "in place of Rh, 0.2 Å beyond the outermost plane of a face", "r²SCAN": {"site_without_the_guest": {"neighbours": "4 Al at a mean 2.46 Å and 3 Rh at a mean 2.91 Å"}, "guest_to_neighbours_A": {"Al": [2.62, 2.75, 2.75, 2.75], "Rh": [2.84, 2.85, 2.85]}, "largest_move_of_the_host_A": 0.23, "guest_Bader_charge_e": 0.39, "guest_Hirshfeld_moment_muB": 1.59, "change_in_work_function_eV": -0.64, "segregation_energy_eV": -1.33}, "PBEsol": {"guest_Hirshfeld_moment_muB": 0.96}, "RPBE": {"guest_Hirshfeld_moment_muB": 1.28}, "change_in_work_of_separation_eV_per_guest": {"r²SCAN": 0.29, "PBEsol": 0.61, "RPBE": 0.68}, "at_this_coverage": {"r²SCAN": {"J_m2": 0.08, "percent_of_the_clean_work": 2.3}}, "agreement": "The methods agree on the sign. In r²SCAN, PBEsol and RPBE it raises the work of this parting, which isn't the easiest. They span 0.39 eV, or 57% of the largest."}, "notes_on_the_results": {"doubts": ["Relaxed again without the guest, the host of the form that the cut leaves ends in another form, 0.24 eV below the clean parted cell in r²SCAN. The guest's energies there count from that host. If it takes that form only once the guest has gone, they're too high by as much.", "So its faces are metastable, and the value of a guest that disturbs them is unsure by up to about 0.3 eV."]}}, "structure": {"about": "The lowest form at the boundary, relaxed in r²SCAN, in Å, from the guest outwards. The boundary is normal to z.", "cell": [[8.425, 0.0, 0.0], [4.212, 7.296, 0.0], [0.0, 0.0, 24.867]], "atoms": "Nb 0.00 0.00 0.00; Al 2.15 1.24 1.22; Al -2.15 1.24 -1.22; Al 2.15 1.24 -1.22; Al -2.15 1.24 1.22; Al 0.00 -2.48 1.23; Al 0.00 -2.48 -1.23; Al 0.00 0.00 2.80; Al 0.00 0.00 -2.80; Rh 0.00 2.42 -1.97; Rh 0.00 2.42 1.97; Rh 2.10 -1.22 1.97; Rh -2.10 -1.22 -1.97; Rh -2.10 -1.22 1.97; Rh 2.10 -1.22 -1.97; Rh -2.13 -3.63 0.00; Rh -4.21 -0.02 0.00; Rh 2.11 1.22 3.70; Rh -2.11 1.22 -3.70; Rh 2.11 1.22 -3.70; Rh -2.11 1.22 3.70; Rh 0.00 -2.44 3.70; Rh 0.00 -2.44 -3.70; Al -4.21 -0.02 -2.72; Al -4.21 -0.02 2.72; Al -4.21 -2.44 -1.23; Al -2.12 -3.64 -2.72; Al -4.21 -2.43 1.23; Al -2.12 -3.64 2.72; Al 0.00 2.44 4.49; Al 0.00 2.44 -4.49; Al 2.11 -1.22 4.49; Al -2.11 -1.22 -4.49; Al -2.11 -1.22 4.49; Al 2.11 -1.22 -4.50; Rh 4.21 2.43 1.97; Rh 4.21 2.43 -1.97; Rh 0.00 0.00 5.38; Rh 0.00 0.00 -5.38; Rh -4.21 -2.43 -3.70; Rh -4.21 -2.43 3.70; Al 4.21 2.43 4.50; Al 4.21 2.43 -4.50; Al 2.11 1.22 6.23; Al -2.11 1.22 -6.23; Al -2.11 1.22 6.23; Al 2.11 1.22 -6.23; Al 0.00 -2.43 6.23; Al 0.00 -2.43 -6.23; Rh 2.11 3.65 5.38; Rh -2.11 3.65 -5.38; Rh 2.11 3.65 -5.38; Rh -2.11 3.65 5.38; Rh 4.21 0.00 5.38; Rh -4.21 0.00 -5.38; Rh -6.29 -3.63 0.00; Rh 2.10 -1.22 7.09; Rh 0.00 2.43 7.09; Rh -2.11 -1.21 7.09; Rh -2.11 -1.22 -7.09; Rh 0.00 2.43 -7.09; Rh 2.11 -1.22 -7.09; Al -6.31 -3.64 -2.73; Al -6.31 -3.64 2.72; Al -4.21 -2.43 6.23; Al -4.21 -2.43 -6.23; Al 0.00 0.00 7.97; Al 0.00 0.00 -7.97; Rh 4.21 2.43 7.09; Rh 4.21 2.43 -7.09; Al -2.11 -3.65 7.96; Al 2.11 -3.65 7.96; Al 2.11 -3.65 -7.96; Al -2.11 -3.65 -7.96; Al -4.21 0.00 7.96; Al -4.21 0.00 -7.96; Rh 0.00 -2.43 8.76; Rh 0.00 -2.43 -8.76; Rh -2.11 1.22 8.76; Rh 2.11 1.22 8.76; Rh -2.11 1.22 -8.76; Rh 2.11 1.22 -8.76; Rh -4.21 -2.43 8.76; Rh -4.21 -2.43 -8.76; Al -2.11 -1.21 9.73; Al 2.11 -1.21 9.73; Al -2.11 -1.21 -9.73; Al 2.11 -1.21 -9.73; Al 0.00 2.43 9.73; Al 0.00 2.43 -9.73; Rh 0.00 0.00 10.50; Rh 0.00 0.00 -10.50; Al 4.21 2.43 9.73; Al 4.21 2.43 -9.73; Rh 2.11 -3.65 10.50; Rh -2.11 -3.65 10.50; Rh 2.11 -3.65 -10.50; Rh -2.11 -3.65 -10.50; Rh 4.21 0.00 10.50; Rh 4.21 0.00 -10.50; Al 0.00 -2.43 11.21; Al 0.00 -2.43 -11.21; Al 2.11 1.22 11.21; Al -2.11 1.22 11.21; Al 2.11 1.22 -11.21; Al -2.11 1.22 -11.21; Al -4.21 -2.43 11.21; Al -4.21 -2.43 -11.21; Rh 2.11 -1.21 12.43; Rh -2.11 -1.21 12.43; Rh 0.00 2.43 12.43; Rh 4.21 2.43 12.43"}, "run_times": ["relaxations with the learned potential PET-MAD, which propose the guest's sites, 3 runs (112 to 128 atoms): 39 to 74 s each on 16 vCPUs (AMD EPYC, Intel Xeon).", "r²SCAN relaxation, 14 runs (112 to 128 atoms): 95 to 987 s each on 8 vCPUs (AMD EPYC, AMD EPYC 9755, Intel Xeon, Intel Xeon 6975P-C).", "r²SCAN single point, with a search for lower electronic states, in the DFT code, 6 runs (112 to 128 atoms): 27 to 52 s each on one H100.", "r²SCAN single point, with a search for lower electronic states, in the DFT code, 4 runs (112 to 128 atoms): 555 to 922 s each on 16 vCPUs (AMD EPYC 9755, Intel Xeon 6975P-C).", "PBEsol stresses of the perfect crystal, for its lattice, in the DFT code (2 atoms): 10 s on 16 vCPUs (AMD EPYC).", "PBEsol single point, with a search for lower electronic states, in the DFT code, 4 runs (112 to 128 atoms): 21 to 33 s each on one H100.", "RPBE stresses of the perfect crystal, for its lattice, in the DFT code (2 atoms): 8 s on 16 vCPUs (AMD EPYC).", "RPBE single point, with a search for lower electronic states, in the DFT code, 3 runs (112 to 128 atoms): 21 to 29 s each on one H100.", "RPBE single point, with a search for lower electronic states, in the DFT code (128 atoms): 17 s on one H200.", "r²SCAN single point, with a search for lower electronic states, in the DFT code (112 atoms): 775 s on 8 vCPUs (Intel Xeon).", "r²SCAN single point, with a search for lower electronic states, in the DFT code, in which at least one calculation stopped for want of memory, 2 runs (112 atoms): 608 to 680 s each on 8 vCPUs (AMD EPYC, Intel Xeon).", "PBEsol single point, with a search for lower electronic states, in the DFT code, 4 runs (112 atoms): 294 to 548 s each on 8 vCPUs (AMD EPYC, AMD EPYC 9755, Intel Xeon).", "RPBE single point, with a search for lower electronic states, in the DFT code, 4 runs (112 atoms): 403 to 572 s each on 8 vCPUs (AMD EPYC, AMD EPYC 9755, Intel Xeon, Intel Xeon 6975P-C).", "r²SCAN single point, with a search for lower electronic states, in the DFT code (112 atoms): 47 s on one H200."]}